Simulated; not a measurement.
{"formula": "RbPu2Cl7", "space_group": "Cmmm", "property": "magnetic ground state among collinear orders", "method": {"name": "r²SCAN+U (U = 1 eV on Pu)", "program": "dft", "known_error": "Our tests don't give its error for the magnetic order of a compound of Np or Pu, and it can choose the wrong order, or give one to a crystal that really has none."}, "notes": ["The moments are spins alone, and a site's is that within a sphere whose radius is about 0.4 of its atom's shortest bond.", "The values with spin–orbit coupling rest on a further run, with no atom moved and the spins started along c. All the others leave it out. A small change in an actinide's spin doesn't show that the coupling matters little.", "The moments on plutonium are the spins alone, without the orbital moment, which opposes the spin and is usually as large or larger. The real moments on plutonium, and their order, may be quite different, or they may vanish. With five 5f electrons plutonium's real moment is about 1 μB at most, and with six it is zero, so a larger spin here doesn't mean a larger real moment.", "With spin–orbit coupling a gap in r²SCAN+U is usually too narrow, so it needn't be nearer the real one than the gap without."], "caution": "Some of these results are doubtful; see the notes after them.", "values": {"magnetic_order": "antiferromagnetic", "kind_of_order_is_decided_in_this_method": true, "net_moment_μB_per_formula_unit": 0.0, "site_moments_μB": {"Pu": [4.71, -4.71]}, "with_spin_orbit": {"sizes_of_spin_moments_μB": {"Pu": 4.54}}, "without_it_on_the_same_k_points": {"sizes_of_spin_moments_μB": {"Pu": 4.71}}, "list_of_orders": [{"order": "the ground state's order (spins opposed in half of the Pu–Pu pairs at 4.61 Å, all at 5.43 Å and none at 5.51 Å)", "energy_meV_per_magnetic_atom": -3.4}, {"order": "spins opposed in all of the Pu–Pu pairs at 4.61 Å, all at 5.43 Å and none at 5.51 Å", "energy_meV_per_magnetic_atom": -3.3}, {"order": "spins opposed in none of the Pu–Pu pairs at 4.61 Å, all at 5.43 Å and none at 5.51 Å", "energy_meV_per_magnetic_atom": -3.2}, {"order": "spins opposed in all of the Pu–Pu pairs at 4.61 Å, all at 5.43 Å and all at 5.51 Å", "energy_meV_per_magnetic_atom": -2.7}, {"order": "parallel spins", "energy_meV_per_magnetic_atom": 0}]}, "structure": {"cell": {"a": 8.707, "b": 14.015, "c": 5.429}, "sites": [["Rb", "2a", 0, 0, 0], ["Pu", "4j", 0, 0.3036, 0.5], ["Cl", "2c", 0.5, 0, 0.5], ["Cl", "4i", 0, 0.2903, 0], ["Cl", "8q", 0.1872, 0.1388, 0.5]], "relaxed_in": "r²SCAN+U (U = 1 eV on Pu)", "starting_structure": "a calculated one from the Alexandria database"}, "ground_state": {"method": "r²SCAN+U", "program": "dft", "energy_above_hull_meV_per_atom": 36}, "notes_on_the_results": {"notes": ["By their coarse meshes of k-points, the list's energies can be several meV off.", "Spins are opposed in half of the Pu–Pu pairs at 4.61 Å and in all at 5.43 Å. The spins form (111) layers 1.7 to 2.7 Å apart, two up and two down. The pairs that Cl bridges at over 140° are Pu–Cl–Pu at 5.43 Å (172°), all opposed; and Pu–Cl–Pu at 5.50 Å (180°), all parallel.", "This is the lowest state found from 12 collinear starts. The list's distances and energies, per Pu, are from rougher runs with fewer k-points, on the structure relaxed from parallel spins. With the two compared states relaxed and with the full k-points, this state lies 3.4 meV per Pu below parallel spins. The list leaves out further states, from −2.6 up.", "The electrons with a U may settle in several states, and this is the lowest that a search found in this cell. A run that starts from free atoms' orbitals, with high parallel spins, ends instead in another insulating state. That lies 27 meV per atom above the lowest state that a search of the orbitals finds, with both on a starting guess that a learned potential had relaxed and DFT hadn't."]}}